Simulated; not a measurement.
{"formula": "TlCrP2O7", "space_group": "P2_1/c", "property": "electric field gradients and quadrupole couplings", "method": {"name": "r²SCAN+U (U = 1 eV on Cr)", "program": "dft", "known_error": "In our tests on 74 crystals, none a known magnet or with a U, 83 quadrupole couplings lay typically 10% from the measured ones, but small ones can be far off, and in four salts with nearly degenerate d orbitals Fe's Mössbauer splittings were mostly 1.6 to 3 times too large."}, "notes": ["The gradients are for atoms at rest. Vzz is the tensor's principal value of largest size. A coupling is the size of eQVzz/h, for the isotope's tabulated quadrupole moment Q (Stone, IAEA, INDC(NDS)-0833, 2021). A site's number counts its element's sites in the structure's order.", "Spin–orbit coupling is left out, which can move the gradients at and beside Tl. In our tests it moved some heavy elements' by next to nothing, and Bi's in Bi₂Se₃ by over half.", "We haven't compared a gradient at Tl with measurement, so the known error doesn't cover it.", "The gradients are those of the magnetic state, whose order, uneven filling of the orbitals or slight distortion can give a site a gradient or an asymmetry that the structure's symmetry forbids. Where it makes a site's atoms differ, the largest is given. An NQR line leaves out the hyperfine field of that order, which would split it.", "The remaining notes are on the crystal's structure and ground state.", "In our tests on oxides, the gap in r²SCAN with a U missed measured ones by 0.5 eV on average, and was about as often too wide as too narrow.", "r²SCAN+U can choose the wrong magnetic order, or give one to a crystal that really has none."], "structure": {"cell": {"a": 7.481, "b": 9.924, "c": 8.235, "beta": 106.01}, "sites": [["Tl", "4e", 0.181, 0.1857, 0.05], ["Cr", "4e", 0.2377, 0.6006, 0.2613], ["P", "4e", 0.1317, 0.5958, 0.8331], ["P", "4e", 0.4344, 0.633, 0.6891], ["O", "4e", 0.0078, 0.5022, 0.2758], ["O", "4e", 0.0868, 0.7368, 0.7575], ["O", "4e", 0.1446, 0.5895, 0.017], ["O", "4e", 0.3168, 0.6044, 0.5116], ["O", "4e", 0.3314, 0.5546, 0.811], ["O", "4e", 0.371, 0.0745, 0.7672], ["O", "4e", 0.4446, 0.7185, 0.2401]], "relaxed_in": "r²SCAN+U (U = 1 eV on Cr)", "starting_structure": "a measured one from the Crystallography Open Database"}, "values": {"sites": {"Tl": {"Vzz_1e21_V_per_m2": -6.08, "asymmetry": 0.46}, "Cr": {"Vzz_1e21_V_per_m2": 0.63, "asymmetry": 0.52, "isotope": "53Cr", "quadrupole_coupling_size_MHz": 2.27, "highest_NQR_line_MHz": 1.19}, "P1": {"Vzz_1e21_V_per_m2": 4.69, "asymmetry": 0.22}, "P2": {"Vzz_1e21_V_per_m2": 5.32, "asymmetry": 0.14}, "O1": {"Vzz_1e21_V_per_m2": 9.46, "asymmetry": 0.32, "Vzz_axis": "towards a neighbouring P", "isotope": "17O", "quadrupole_coupling_size_MHz": 5.86, "highest_NQR_line_MHz": 1.72}, "O2": {"Vzz_1e21_V_per_m2": 9.01, "asymmetry": 0.41, "Vzz_axis": "towards a neighbouring P", "isotope": "17O", "quadrupole_coupling_size_MHz": 5.57, "highest_NQR_line_MHz": 1.62}, "O3": {"Vzz_1e21_V_per_m2": 10.8, "asymmetry": 0.17, "Vzz_axis": "towards a neighbouring P", "isotope": "17O", "quadrupole_coupling_size_MHz": 6.68, "highest_NQR_line_MHz": 1.99}, "O4": {"Vzz_1e21_V_per_m2": 10.5, "asymmetry": 0.15, "Vzz_axis": "towards a neighbouring P", "isotope": "17O", "quadrupole_coupling_size_MHz": 6.5, "highest_NQR_line_MHz": 1.94}, "O5": {"Vzz_1e21_V_per_m2": 12.6, "asymmetry": 0.54, "Vzz_axis": "at 28° to its shortest bond (to P)", "isotope": "17O", "quadrupole_coupling_size_MHz": 7.8, "highest_NQR_line_MHz": 2.23}, "O6": {"Vzz_1e21_V_per_m2": 9.79, "asymmetry": 0.33, "Vzz_axis": "towards a neighbouring P", "isotope": "17O", "quadrupole_coupling_size_MHz": 6.06, "highest_NQR_line_MHz": 1.78}, "O7": {"Vzz_1e21_V_per_m2": 9.71, "asymmetry": 0.44, "Vzz_axis": "towards a neighbouring P", "isotope": "17O", "quadrupole_coupling_size_MHz": 6.01, "highest_NQR_line_MHz": 1.74}}}, "ground_state": {"method": "r²SCAN+U", "program": "dft", "energy_above_hull_meV_per_atom": 0, "magnetic_order": "antiferromagnetic"}, "notes_on_the_results": {"notes": ["By Löwdin's projections, O3's p orbital along the axis of Vzz holds 1.54 electrons, and the two across it 1.79 each on average; O4's p orbital along the axis of Vzz holds 1.55 electrons, and the two across it 1.79 each on average; O5's p orbital along the axis of Vzz holds 1.48 electrons, and the two across it 1.79 each on average. These counts move charge from anions to cations, so they compare only between sites with like neighbours, and to about 0.03 electron. In our tests such counts followed large changes of a gradient, but not always those of about 10%."]}, "run_times": {"this_property": ["r²SCAN+U single point with electric field gradients (44 atoms, 72 k-points, spin-polarised): 2.2 min on 16 vCPUs (AMD EPYC).", "r²SCAN+U single point (44 atoms, 72 k-points, spin-polarised): 2.6 min on 16 vCPUs (AMD EPYC).", "Together these used 76 vCPU-minutes."]}}